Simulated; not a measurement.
{"formula": "Pt4CuZn", "space_group": "P4/mmm", "property": "Bader charges", "method": {"name": "r²SCAN, with Bader's analysis of the density", "program": "our DFT code", "known_error": "In our tests on over 100 crystals, our DFT code's and VASP's mean charges of an element differed by 0.01 e in the median, and by about 0.3 e at most, in perchlorates, where our DFT code's match a calculation with all the electrons."}, "notes": ["Sites are numbered by element in the order of the structure's list, and are given only where an element's atoms differ by 0.05 e or more.", "A Bader charge is not an oxidation state: in a salt it's usually smaller, and in an alloy it also counts how the atoms share the space.", "Our own script averages the atoms' charges, and gives any maximum of the density on a bond between two like atoms of a non-metal or metalloid to those atoms.", "Electrons between the atoms, as in an electride, count as an atom's unless the density has a maximum there.", "The values leave out spin–orbit coupling."], "structure": {"cell": {"a": 2.764, "c": 11.229}, "sites": [["Pt", "2g", 0, 0, 0.3395], ["Pt", "2h", 0.5, 0.5, 0.1574], ["Cu", "1a", 0, 0, 0], ["Zn", "1d", 0.5, 0.5, 0.5]], "relaxed_in": "r²SCAN", "starting_structure": "a calculated one from the Alexandria database"}, "values": {"mean_charges_e": {"Pt": -0.27, "Cu": 0.42, "Zn": 0.68}, "charges_of_unlike_sites_e": {"Pt1": -0.33, "Pt2": -0.22}, "mean_basin_volumes_Å3": {"Pt": 16.5, "Cu": 10.0, "Zn": 9.9}}, "ground_state": {"method": "r²SCAN", "program": "our DFT code", "energy_above_hull_meV_per_atom": 36, "magnetic_order": "none"}, "run_times": {"this_property": ["Our DFT code, r²SCAN single point with Bader charges (6 atoms, 972 k-points): 22 s on 4 vCPUs (AMD EPYC)."]}}